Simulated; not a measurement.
{"formula": "ZrRuC", "space_group": "P-62m", "property": "electric field gradients and quadrupole couplings", "method": {"name": "r²SCAN", "program": "dft", "known_error": "In our tests on 74 crystals, 83 quadrupole couplings of various elements lay typically 10% from the measured ones, and within 25% four times in five, though small ones can be far off."}, "notes": ["The gradients are for atoms at rest. Vzz is the tensor's principal value of largest size. A coupling is the size of eQVzz/h, for the isotope's tabulated quadrupole moment Q (Stone, IAEA, INDC(NDS)-0833, 2021). A site's number counts its element's sites in the structure's order."], "caution": "Some of these results are doubtful; see the notes after them.", "values": {"sites": {"Zr": {"Vzz_1e21_V_per_m2": -1.42, "asymmetry": 0.43, "isotope": "91Zr", "quadrupole_coupling_size_MHz": 6.04, "highest_NQR_line_MHz": 1.75}, "Ru": {"Vzz_1e21_V_per_m2": 1.58, "asymmetry": 0.57, "Vzz_axis": "along c", "isotope": "101Ru", "quadrupole_coupling_size_MHz": 17.6, "highest_NQR_line_MHz": 4.99}, "C1": {"Vzz_1e21_V_per_m2": -0.7, "asymmetry": 0.0}, "C2": {"Vzz_1e21_V_per_m2": -2.16, "asymmetry": 0.0}}}, "structure": {"cell": {"a": 6.306, "c": 3.302}, "sites": [["Zr", "3f", 0.4124, 0, 0], ["Ru", "3g", 0.761, 0, 0.5], ["C", "1a", 0, 0, 0], ["C", "2d", "1/3", "2/3", 0.5]], "relaxed_in": "r²SCAN", "starting_structure": "a guess, made by putting other elements into a known structure and scaling its cell"}, "ground_state": {"method": "r²SCAN", "program": "dft", "energy_above_hull_meV_per_atom": 331, "magnetic_order": "none"}, "notes_on_the_results": {"notes": ["At Ru, a coarser mesh of k-points changes the gradient by 10%.", "By Löwdin's projections, Ru's d orbitals hold 7.25 electrons, and dxy + dx²−y² − (dxz + dyz)/2 − dz² is −0.11, with z along the axis of Vzz. These counts move charge from anions to cations, so they compare only between sites with like neighbours, and to about 0.03 electron. A positive imbalance makes Vzz more positive, but uneven p orbitals, which aren't counted, often outweigh it.", "At Zr, C1 and C2, a coarser mesh of k-points may change the gradient by up to a quarter, or by 0.04 × 10²¹ V/m² where it is small."]}, "run_times": {"this_property": ["r²SCAN single point with electric field gradients (9 atoms, 4,225 k-points): 14 s on 16 vCPUs (AMD EPYC).", "r²SCAN single point with electric field gradients (9 atoms, 1,900 k-points): 30 s on 4 vCPUs (AMD EPYC).", "r²SCAN single point (9 atoms, 960 k-points): 26 s on 4 vCPUs (AMD EPYC).", "Together these used 7.5 vCPU-minutes."]}}